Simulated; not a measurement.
{"material": "amorphous Al₅₀Y₅₀ oxide", "nominal_atomic_percent": {"Al": 20.0, "O": 60.0, "Y": 20.0}, "how_its_cells_were_made": "The learned potential PET-MAD-S 1.6 cooled 6 melts of about 100 atoms (starting temperature 3400 to 4000 K) at 74 to 88 K/ps, with its pressure corrected to DFT's, to 45% of their starting temperature, and then to 300 K in a few ps. VASP, in r²SCAN+rVV10 without spin, then relaxed each glass's atoms and volume at 0 K. Springs kept the hot anions from pairing. So fast a quench leaves more disorder than a real glass has, and the composition may really crystallise or unmix.", "cell": "Number 3 of 6. One cell's values scatter about the glass's.", "atoms_in_the_cell": {"Al": 20, "O": 60, "Y": 20}, "structure": {"method": "A learned potential's quench, last relaxed in r²SCAN+rVV10 by our DFT code.", "cubic_cell_side_angstrom": 10.99, "positions_angstrom": {"Al": [[1.21, 4.41, 9.4], [10.35, 0.41, 0.91], [4.98, 9.2, 5.37], [5.35, 9.78, 8.4], [7.16, 6.62, 5.59], [9.93, 5.3, 2.26], [1.29, 0.3, 4.22], [1.85, 1.91, 10.78], [3.69, 1.75, 2.37], [7.93, 9.28, 5.31], [7.64, 7.88, 8.19], [1.59, 3.44, 6.55], [4.19, 6.43, 6.28], [2.51, 8.85, 2.85], [8.06, 2.47, 6.94], [1.97, 7.81, 8.18], [8.63, 4.19, 4.76], [10.39, 8.51, 9.56], [10.38, 1.97, 6.04], [3.89, 3.88, 8.22]], "O": [[7.78, 6.33, 7.26], [4.49, 10.04, 6.85], [0.59, 4.88, 1.83], [7.03, 5.04, 4.87], [1.05, 0.49, 0.45], [0.43, 8.56, 10.94], [3.91, 5.65, 4.71], [2.9, 1.14, 9.59], [0.22, 5.65, 10.07], [1.19, 9.92, 3.18], [9.42, 9.98, 4.76], [1.93, 9.58, 8.25], [2.92, 4.42, 9.56], [6.06, 7.98, 1.42], [10.94, 7.68, 5.28], [8.25, 2.58, 8.68], [9.23, 0.88, 10.64], [8.01, 7.7, 4.57], [9.38, 3.56, 6.29], [6.49, 3.03, 6.66], [7.09, 0.7, 2.33], [3.61, 6.06, 1.09], [6.06, 5.12, 1.92], [2.65, 7.12, 6.69], [6.02, 8.19, 8.69], [6.19, 2.71, 0.38], [9.51, 6.92, 1.79], [0.81, 1.95, 7.02], [2.83, 2.71, 1.09], [6.38, 0.14, 8.8], [10.9, 1.47, 4.44], [10.23, 10.0, 8.69], [0.9, 4.64, 7.65], [4.77, 5.14, 7.3], [5.54, 7.51, 5.81], [1.47, 10.6, 5.79], [2.69, 7.42, 9.71], [5.07, 3.09, 9.18], [0.59, 2.94, 10.12], [9.0, 1.01, 6.59], [8.52, 4.96, 9.77], [4.38, 0.43, 1.46], [9.69, 10.21, 1.98], [5.87, 5.77, 10.18], [8.15, 2.66, 4.12], [3.13, 8.71, 1.22], [2.41, 1.44, 3.52], [8.11, 9.15, 7.06], [3.28, 2.95, 6.85], [4.83, 2.76, 3.29], [8.8, 7.68, 9.5], [6.42, 9.96, 4.67], [1.6, 7.33, 2.98], [0.18, 7.61, 8.14], [10.21, 1.96, 1.84], [4.4, 9.85, 9.89], [1.42, 3.98, 4.93], [9.96, 4.97, 3.97], [8.66, 4.35, 1.46], [4.03, 8.94, 3.86]], "Y": [[10.27, 8.47, 3.2], [8.94, 0.72, 3.43], [8.53, 0.28, 8.74], [6.74, 4.43, 8.61], [5.12, 1.12, 10.32], [2.24, 9.86, 10.53], [6.88, 3.02, 2.33], [0.85, 3.05, 2.95], [1.38, 6.2, 4.84], [5.8, 10.04, 2.39], [7.67, 6.21, 0.56], [4.68, 7.67, 10.58], [10.78, 9.39, 6.59], [4.81, 6.59, 2.77], [1.47, 6.69, 0.68], [5.02, 3.69, 5.26], [2.61, 0.44, 7.41], [9.38, 3.07, 10.73], [9.93, 5.76, 8.27], [4.58, 4.29, 0.25]]}}, "density": {"method": "The volume that VASP's r²SCAN+rVV10 gave after the learned potential's quench.", "known_error": "It was 4% from the measured density (root mean square) in 45 oxide glasses and dense films.", "g_per_cm3": 4.1}, "thermal_conductivity": {"method": "Calculated by the harmonic theory of Allen and Feldman, in r²SCAN+rVV10 without spin, by our plane-wave PAW DFT code. That relaxed the cell's atoms again at its volume, to 0.003 eV/Å, and found its force constants by perturbation theory, at 500 eV and Γ. They were interpolated to 4×4×4 wavevectors, with the long-ranged forces of the Born charges. A mode's diffusivity sums its couplings to the others by the heat flux, and we gave that sum's delta function a Gaussian's standard deviation of 1.2 meV, which is four spacings of the lower half of the modes. The modes have Bose–Einstein statistics, and the structure is frozen at every temperature. Anharmonicity, the long free paths of sound waves, any electrons' heat and a film's interfaces are left out.", "known_error": "It usually reads low, and it failed its check on films. For about 55 bulk oxide glasses at room temperature, it gave a median 0.8 of the measured value, and 0.65 to 1.1 for eight in ten. About a quarter of those were measured as diffusivities, which we multiplied by our own heat capacities. For 19 oxide and nitride films the median was 0.8 too, but that range was 0.5 to 1.6, and it predicted the changes between one laboratory's films no better than assuming none. In–Zn and In–Ga–Zn oxides read 0.45 to 0.75, and no oxide of Hf or Zr could be checked. Other temperatures are nearly unchecked, and the cold values can be much lower still, as Si₃N₄'s was at 100 K.", "cautions": ["Some of these results are doubtful; see the notes after them."], "at_300_k_w_per_m_k": 0.886, "along_x_y_and_z_at_300_k_w_per_m_k": [0.909, 0.847, 0.902], "by_temperature_w_per_m_k": {"100 K": 0.441, "150 K": 0.616, "200 K": 0.738, "250 K": 0.824, "300 K": 0.886, "400 K": 0.964, "500 K": 1.01, "600 K": 1.03}, "notes_on_the_results": {"cautions": ["In this cell, some interpolated modes away from Γ are imaginary, and are left out."]}}, "dielectric_response": {"method": "Perturbation theory in r²SCAN+rVV10 by our DFT code, on a shifted 2×2×2 mesh, with the ions' part from the harmonic modes at Γ. One soft mode can dominate that part in a cell.", "known_error": "These weren't themselves checked against measurements. In 356 oxide cells both constants were a median 2% above those of a method in VASP, whose static constant erred by about 25% against measured oxides. That one was 1.6 to 1.8 times too high for five of nine films with much La or Zr, and only 0.4 to 0.6 of the four highest measured constants, those of Nb₂O₅, SrTa₂O₆, LaLuO₃ and a bismuth borate.", "electronic_dielectric_constant": 3.28, "static_dielectric_constant": 12.8, "mean_born_charges_e": {"Al": 2.6, "O": -2.08, "Y": 3.62}}, "run_times": ["r²SCAN+rVV10 relaxation, perturbation theory with a field and Allen–Feldman sums in our DFT code (100 atoms): 489 s on 16 vCPUs (AMD EPYC)."]}